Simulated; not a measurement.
{"formula": "MgSnO3", "space_group": "R-3", "property": "point defect", "of": {"defect": "Sb on Sn's site"}, "method": {"name": "HSE06 supercell at one k-point, with the atoms held where r²SCAN left them after a search in PBEsol, and corrected for its size", "program": "VASP 6.6.1, with our DFT code for the band gap and the permittivities, and pydefect 0.10.1 for the correction", "known_error": "Twenty donors' levels were 0.13 eV from measured ones on average, but the eight deeper than 0.1 eV were 0.3 off and the worst 1.2."}, "notes": ["Charges from +1 to −1 were calculated, in a supercell of 80 atoms whose images lie 10.5 Å apart. There, at one mean-value k-point, away from Γ, VASP relaxed eleven defect structures with PBEsol, and then, with r²SCAN, the best at each charge that the defect held. A relaxation stops, often at its first step in the second functional, once it is predicted to gain under 4 meV more in the first or 8 meV in the second, and that gain is counted. One that runs out of steps may have up to 50 meV left. The size correction (after Kumagai and Oba) uses a static permittivity of 9.7 to 10.4 by axis.", "Only the nearest neighbours are listed, so longer bonds may be left out.", "The remaining notes are on the crystal's structure and ground state.", "The gap in r²SCAN is typically 20 to 30% too narrow, by our tests."], "caution": "Some of these results are doubtful; see the notes after them.", "values": {"host_band_gap_eV": 4.51, "stable_charges": [1, 0], "further_charges_may_be_stable": true, "transition_levels": [{"charges": "+1/0", "above_valence_band_eV": null, "below_conduction_band_eV": null}]}, "structure": {"cell": {"a": 5.265, "c": 14.102}, "sites": [["Mg", "6c", 0, 0, 0.1435], ["Sn", "6c", 0, 0, 0.3523], ["O", "18f", 0.0056, 0.3031, 0.2512]], "relaxed_in": "r²SCAN", "starting_structure": "a calculated one from the Materials Project"}, "ground_state": {"method": "r²SCAN", "program": "our DFT code", "energy_above_hull_meV_per_atom": 9, "magnetic_order": "none"}, "notes_on_the_results": {"notes": ["VASP then ran HSE06 on two of the defect's structures and on the perfect cell, with the atoms held. Those are the states that were stable in r²SCAN or might become so, and the hybrid hasn't tested any other charge. The valence-band top is the perfect cell's highest level, moved by r²SCAN's step from its k-point to the true top, and the gap of 4.5 eV is HSE06's by our DFT code. These values leave out spin–orbit coupling, which hardly changes the ground state's gap.", "As the Fermi level rises through the gap, the defect's charge goes from +1 to 0. (+1/0) isn't settled: at a charge of 0, the study in r²SCAN, with self-interaction taken out, traps its electron, and the hybrid binds it less than that study does, and by under 0.6 eV if at all, on a structure from that study. It isn't known whether the defect can turn negative.", "Counting from the valence-band top, the study from r²SCAN's energies, in the same gap, has (+1/0) at 3.80 eV. That study's energy at a charge of 0 isn't plain r²SCAN's, whose self-interaction tends to spread a carrier. The trapped electron's energy is taken from its orbital, as calculated in the same structure without that carrier. Not all of that study's levels are settled.", "At a charge of +1, it has 6 O at 1.98 to 2.05 Å, where Sn had 6 O at 2.03 to 2.13 Å.", "With self-interaction taken out, the study in r²SCAN traps an electron 0.71 eV from the conduction-band bottom, at a charge of 0. Methods can differ by half an eV or more on such a carrier, even on one structure.", "These further numbers aren't settled. A state at a charge of 0 isn't counted, since a carrier is bound less than in r²SCAN with its self-interaction taken out. If it is counted, then by HSE06's own states, at +1 and 0, (+1/0) lies 0.07 eV inside the conduction band.", "No starting structure put a second electron into the first one's distortion, so a state with two may lie lower than any here, which would deepen its level or add one.", "HSE06 often makes so wide a gap too narrow, by a few tenths of an eV or, in the widest, by over 2 eV, so levels may lie further from one edge or both than is given, and one just inside the true gap may be missed."]}, "run_times": {"this_property": ["Our DFT code, r²SCAN single point (10 atoms, 98 k-points): 7 s on 4 vCPUs (Intel Xeon Platinum 8259CL).", "Our DFT code, HSE06 single point with band energies (10 atoms, 4×4×4 k-mesh, bands at 2 k-points): 11 s on 16 vCPUs (AMD EPYC).", "Our DFT code, r²SCAN single point with band energies (10 atoms, 196 k-points, bands at 4 k-points): 7 s on 4 vCPUs (Intel Xeon Platinum 8488C).", "Our DFT code, r²SCAN DFPT Γ-point phonons, permittivity and Born charges with their ground state (10 atoms, 98 k-points, further k-points of its own for the field's response): 9 s on 16 vCPUs (AMD EPYC).", "pydefect, finite-size charge corrections, 15 runs: 2 to 3 s each on 4 vCPUs (AMD EPYC), summing to 33 s.", "Its runs, timed or not, include those on the perfect crystal, and the semilocal search for the defect's structures."]}}